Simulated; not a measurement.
{"material": "amorphous Ba₀.₉Mg₀.₁O₁ on GaN", "family": "amorphous insulators on GaN and silicon carbide", "design": {"channel": "GaN", "host": "Ba", "guest": "Mg", "share": 0.1, "nitrogen": 0}, "what": "one periodic stack of amorphous Ba₀.₉Mg₀.₁O₁ and GaN(0001), with two interfaces", "formula": "Ba44Ga120Mg5H18N120O58", "method": "Quenched from the melt with the learned potential PET-MAD, and partly relaxed in r²SCAN with the channel's inner planes held. The barriers use this stack's line-up, HSE06 edges for the channel, and dielectric-dependent PBE0 edges for the vibrating glass. The channel is two mirrored halves, whose backs are capped with hydrogen and face each other across a gap.", "check_against_measurements": {"summary": "Barriers for holes were compared with 18 photoemission values from three groups, mostly of simple oxides on GaN. A change of insulator within one group's values was 0.63 eV off, against 1.03 eV for predicting no change, but among the metal oxides alone it was hardly better than predicting no change. Barriers for electrons failed the same check (1.6 eV off, no better than no change), and oxynitrides, the interface's own dipole and the other properties are unchecked.", "properties": {"barrier for holes": {"bar": "missed, with an error in a change of 0.63 eV, where 0.5 was allowed and predicting no change gives 1.03", "least_change_taken_as_resolved": "0.65 eV"}}, "failed": {"barrier for electrons": "an error in a change of 1.63 eV, against a bar of 0.50 and 1.60 for predicting no change"}}, "caveats": ["The hybrid's gaps of these glasses can miss those of real films by about 2 eV either way. Silica's is 9.9 eV against a measured 8.9 (Afanas'ev and Stesmans, 2000), and MgO's barriers on GaN are 2.3 eV for holes and 0.1 for electrons, against a measured 1.2 and 2.8 (Supardan and colleagues, 2019)."], "caution": "Some of these results are doubtful; see the notes after them.", "quench_ps": 13.8, "barriers_ev": {"electrons": 1.011, "holes": -0.36}, "r2scan_gap_at_one_k_point_ev": 1.15, "largest_force_left_ev_angstrom": 0.195, "structure_from_learned_potential": {"lattice_angstrom": [[9.567, 5.524, 0.0], [-9.567, 5.524, 0.0], [0.0, 0.0, 54.102]], "sites_fractional": [["Ga", 0.0106, 0.5014, 0.521], ["Ga", 0.1721, 0.8355, 0.5219], ["Ga", 0.9898, 0.9845, 0.5197], ["Ga", 0.159, 0.3225, 0.5218], ["Ga", 0.3425, 0.6774, 0.5212], ["Ga", 0.3431, 0.1741, 0.5212], ["Ga", 0.5016, 0.5028, 0.5219], ["Ga", 0.6731, 0.8418, 0.5113], ["Ga", 0.5067, 0.004, 0.5092], ["Ga", 0.6728, 0.338, 0.5204], ["Ga", 0.8359, 0.6699, 0.5099], ["Ga", 0.8187, 0.1518, 0.5181], ["N", 0.1743, 0.6715, 0.508], ["N", 0.3366, 0.0028, 0.5075], ["N", 0.1654, 0.1575, 0.5091], ["N", 0.331, 0.4992, 0.5097], ["N", 0.504, 0.835, 0.5042], ["N", 0.5061, 0.3404, 0.5076], ["N", 0.6658, 0.6688, 0.5063], ["N", 0.8404, 0.0024, 0.5041], ["N", 0.6687, 0.175, 0.5047], ["N", 0.8403, 0.5029, 0.5071], ["N", 0.0079, 0.8322, 0.5055], ["N", 0.9932, 0.3255, 0.5084], ["Ga", 0.1675, 0.6675, 0.4718], ["Ga", 0.3299, 0.0005, 0.4704], ["Ga", 0.1669, 0.1663, 0.4721], ["Ga", 0.3322, 0.4992, 0.4724], ["Ga", 0.498, 0.8307, 0.4682], ["Ga", 0.5006, 0.334, 0.4716], ["Ga", 0.6637, 0.6643, 0.4691], ["Ga", 0.8367, 0.0026, 0.4689], ["Ga", 0.6698, 0.1707, 0.469], ["Ga", 0.8346, 0.497, 0.4703], ["Ga", 0.0041, 0.8363, 0.4696], ["Ga", 0.0003, 0.3329, 0.4718], ["N", 0.0, 0.5, 0.4588], ["N", 0.1667, 0.8333, 0.4588], ["N", 0.0, 0.0, 0.4588], ["N", 0.1667, 0.3333, 0.4588], ["N", 0.3333, 0.6667, 0.4588], ["N", 0.3333, 0.1667, 0.4588], ["N", 0.5, 0.5, 0.4588], ["N", 0.6667, 0.8333, 0.4588], ["N", 0.5, 0.0, 0.4588], ["N", 0.6667, 0.3333, 0.4588], ["N", 0.8333, 0.6667, 0.4588], ["N", 0.8333, 0.1667, 0.4588], ["Ga", 0.0, 0.5, 0.4226], ["Ga", 0.1667, 0.8333, 0.4226], ["Ga", 0.0, 0.0, 0.4226], ["Ga", 0.1667, 0.3333, 0.4226], ["Ga", 0.3333, 0.6667, 0.4226], ["Ga", 0.3333, 0.1667, 0.4226], ["Ga", 0.5, 0.5, 0.4226], ["Ga", 0.6667, 0.8333, 0.4226], ["Ga", 0.5, 0.0, 0.4226], ["Ga", 0.6667, 0.3333, 0.4226], ["Ga", 0.8333, 0.6667, 0.4226], ["Ga", 0.8333, 0.1667, 0.4226], ["N", 0.1667, 0.6667, 0.4108], ["N", 0.3333, 1.0, 0.4108], ["N", 0.1667, 0.1667, 0.4108], ["N", 0.3333, 0.5, 0.4108], ["N", 0.5, 0.8333, 0.4108], ["N", 0.5, 0.3333, 0.4108], ["N", 0.6667, 0.6667, 0.4108], ["N", 0.8333, 1.0, 0.4108], ["N", 0.6667, 0.1667, 0.4108], ["N", 0.8333, 0.5, 0.4108], ["N", 0.0, 0.8333, 0.4108], ["N", 1.0, 0.3333, 0.4108], ["Ga", 0.1667, 0.6667, 0.3746], ["Ga", 0.3333, 1.0, 0.3746], ["Ga", 0.1667, 0.1667, 0.3746], ["Ga", 0.3333, 0.5, 0.3746], ["Ga", 0.5, 0.8333, 0.3746], ["Ga", 0.5, 0.3333, 0.3746], ["Ga", 0.6667, 0.6667, 0.3746], ["Ga", 0.8333, 1.0, 0.3746], ["Ga", 0.6667, 0.1667, 0.3746], ["Ga", 0.8333, 0.5, 0.3746], ["Ga", 0.0, 0.8333, 0.3746], ["Ga", 1.0, 0.3333, 0.3746], ["N", 0.0, 0.5, 0.3628], ["N", 0.1667, 0.8333, 0.3628], ["N", 0.0, 0.0, 0.3628], ["N", 0.1667, 0.3333, 0.3628], ["N", 0.3333, 0.6667, 0.3628], ["N", 0.3333, 0.1667, 0.3628], ["N", 0.5, 0.5, 0.3628], ["N", 0.6667, 0.8333, 0.3628], ["N", 0.5, 0.0, 0.3628], ["N", 0.6667, 0.3333, 0.3628], ["N", 0.8333, 0.6667, 0.3628], ["N", 0.8333, 0.1667, 0.3628], ["Ga", 0.0, 0.5, 0.3266], ["Ga", 0.1667, 0.8333, 0.3266], ["Ga", 0.0, 0.0, 0.3266], ["Ga", 0.1667, 0.3333, 0.3266], ["Ga", 0.3333, 0.6667, 0.3266], ["Ga", 0.3333, 0.1667, 0.3266], ["Ga", 0.5, 0.5, 0.3266], ["Ga", 0.6667, 0.8333, 0.3266], ["Ga", 0.5, 0.0, 0.3266], ["Ga", 0.6667, 0.3333, 0.3266], ["Ga", 0.8333, 0.6667, 0.3266], ["Ga", 0.8333, 0.1667, 0.3266], ["N", 0.1667, 0.6667, 0.3148], ["N", 0.3333, 1.0, 0.3148], ["N", 0.1667, 0.1667, 0.3148], ["N", 0.3333, 0.5, 0.3148], ["N", 0.5, 0.8333, 0.3148], ["N", 0.5, 0.3333, 0.3148], ["N", 0.6667, 0.6667, 0.3148], ["N", 0.8333, 1.0, 0.3148], ["N", 0.6667, 0.1667, 0.3148], ["N", 0.8333, 0.5, 0.3148], ["N", 0.0, 0.8333, 0.3148], ["N", 1.0, 0.3333, 0.3148], ["H", 0.3333, 1.0, 0.2959], ["H", 0.1667, 0.1667, 0.2959], ["H", 0.3333, 0.5, 0.2959], ["H", 0.5, 0.8333, 0.2959], ["H", 0.6667, 0.6667, 0.2959], ["H", 0.6667, 0.1667, 0.2959], ["H", 0.8333, 0.5, 0.2959], ["H", 0.0, 0.8333, 0.2959], ["H", 1.0, 0.3333, 0.2959], ["Ga", 0.0065, 0.4953, 0.9971], ["Ga", 0.1737, 0.8293, 0.9968], ["Ga", 0.9988, 0.9947, 0.9984], ["Ga", 0.1726, 0.3325, 0.999], ["Ga", 0.3515, 0.6727, 1.0], ["Ga", 0.3287, 0.1672, 0.007], ["Ga", 0.4978, 0.5049, 0.0074], ["Ga", 0.6446, 0.8171, 0.001], ["Ga", 0.5019, 0.0066, 0.0075], ["Ga", 0.6679, 0.3375, 0.9979], ["Ga", 0.8332, 0.6687, 0.9974], ["Ga", 0.8234, 0.152, 0.9974], ["N", 0.175, 0.6636, 0.0102], ["N", 0.3322, 0.002, 0.0125], ["N", 0.1614, 0.163, 0.0128], ["N", 0.3301, 0.5006, 0.0138], ["N", 0.4985, 0.842, 0.015], ["N", 0.4987, 0.335, 0.012], ["N", 0.6683, 0.6655, 0.0133], ["N", 0.8235, 0.9854, 0.0105], ["N", 0.6692, 0.1737, 0.0119], ["N", 0.8374, 0.501, 0.0097], ["N", 0.0058, 0.83, 0.0102], ["N", 0.9967, 0.322, 0.0097], ["Ga", 0.1671, 0.6658, 0.0468], ["Ga", 0.3308, 0.9976, 0.0496], ["Ga", 0.1632, 0.1662, 0.0489], ["Ga", 0.3305, 0.4998, 0.0494], ["Ga", 0.4998, 0.8325, 0.0502], ["Ga", 0.502, 0.3337, 0.0494], ["Ga", 0.6701, 0.6689, 0.0492], ["Ga", 0.8325, 0.9986, 0.0471], ["Ga", 0.6703, 0.1701, 0.0485], ["Ga", 0.8354, 0.5014, 0.0466], ["Ga", 0.0009, 0.8328, 0.0467], ["Ga", 0.9992, 0.3321, 0.0466], ["N", 0.0, 0.5, 0.0598], ["N", 0.1667, 0.8333, 0.0598], ["N", 0.0, 0.0, 0.0598], ["N", 0.1667, 0.3333, 0.0598], ["N", 0.3333, 0.6667, 0.0598], ["N", 0.3333, 0.1667, 0.0598], ["N", 0.5, 0.5, 0.0598], ["N", 0.6667, 0.8333, 0.0598], ["N", 0.5, 0.0, 0.0598], ["N", 0.6667, 0.3333, 0.0598], ["N", 0.8333, 0.6667, 0.0598], ["N", 0.8333, 0.1667, 0.0598], ["Ga", 0.0, 0.5, 0.096], ["Ga", 0.1667, 0.8333, 0.096], ["Ga", 0.0, 0.0, 0.096], ["Ga", 0.1667, 0.3333, 0.096], ["Ga", 0.3333, 0.6667, 0.096], ["Ga", 0.3333, 0.1667, 0.096], ["Ga", 0.5, 0.5, 0.096], ["Ga", 0.6667, 0.8333, 0.096], ["Ga", 0.5, 0.0, 0.096], ["Ga", 0.6667, 0.3333, 0.096], ["Ga", 0.8333, 0.6667, 0.096], ["Ga", 0.8333, 0.1667, 0.096], ["N", 0.1667, 0.6667, 0.1078], ["N", 0.3333, 1.0, 0.1078], ["N", 0.1667, 0.1667, 0.1078], ["N", 0.3333, 0.5, 0.1078], ["N", 0.5, 0.8333, 0.1078], ["N", 0.5, 0.3333, 0.1078], ["N", 0.6667, 0.6667, 0.1078], ["N", 0.8333, 1.0, 0.1078], ["N", 0.6667, 0.1667, 0.1078], ["N", 0.8333, 0.5, 0.1078], ["N", 0.0, 0.8333, 0.1078], ["N", 1.0, 0.3333, 0.1078], ["Ga", 0.1667, 0.6667, 0.144], ["Ga", 0.3333, 1.0, 0.144], ["Ga", 0.1667, 0.1667, 0.144], ["Ga", 0.3333, 0.5, 0.144], ["Ga", 0.5, 0.8333, 0.144], ["Ga", 0.5, 0.3333, 0.144], ["Ga", 0.6667, 0.6667, 0.144], ["Ga", 0.8333, 1.0, 0.144], ["Ga", 0.6667, 0.1667, 0.144], ["Ga", 0.8333, 0.5, 0.144], ["Ga", 0.0, 0.8333, 0.144], ["Ga", 1.0, 0.3333, 0.144], ["N", 0.0, 0.5, 0.1558], ["N", 0.1667, 0.8333, 0.1558], ["N", 0.0, 0.0, 0.1558], ["N", 0.1667, 0.3333, 0.1558], ["N", 0.3333, 0.6667, 0.1558], ["N", 0.3333, 0.1667, 0.1558], ["N", 0.5, 0.5, 0.1558], ["N", 0.6667, 0.8333, 0.1558], ["N", 0.5, 0.0, 0.1558], ["N", 0.6667, 0.3333, 0.1558], ["N", 0.8333, 0.6667, 0.1558], ["N", 0.8333, 0.1667, 0.1558], ["Ga", 0.0, 0.5, 0.192], ["Ga", 0.1667, 0.8333, 0.192], ["Ga", 0.0, 0.0, 0.192], ["Ga", 0.1667, 0.3333, 0.192], ["Ga", 0.3333, 0.6667, 0.192], ["Ga", 0.3333, 0.1667, 0.192], ["Ga", 0.5, 0.5, 0.192], ["Ga", 0.6667, 0.8333, 0.192], ["Ga", 0.5, 0.0, 0.192], ["Ga", 0.6667, 0.3333, 0.192], ["Ga", 0.8333, 0.6667, 0.192], ["Ga", 0.8333, 0.1667, 0.192], ["N", 0.1667, 0.6667, 0.2039], ["N", 0.3333, 1.0, 0.2039], ["N", 0.1667, 0.1667, 0.2039], ["N", 0.3333, 0.5, 0.2039], ["N", 0.5, 0.8333, 0.2039], ["N", 0.5, 0.3333, 0.2039], ["N", 0.6667, 0.6667, 0.2039], ["N", 0.8333, 1.0, 0.2039], ["N", 0.6667, 0.1667, 0.2039], ["N", 0.8333, 0.5, 0.2039], ["N", 0.0, 0.8333, 0.2039], ["N", 1.0, 0.3333, 0.2039], ["H", 0.3333, 1.0, 0.2227], ["H", 0.1667, 0.1667, 0.2227], ["H", 0.3333, 0.5, 0.2227], ["H", 0.5, 0.8333, 0.2227], ["H", 0.6667, 0.6667, 0.2227], ["H", 0.6667, 0.1667, 0.2227], ["H", 0.8333, 0.5, 0.2227], ["H", 0.0, 0.8333, 0.2227], ["H", 1.0, 0.3333, 0.2227], ["Ba", 0.2341, 0.6473, 0.9348], ["Ba", 0.6154, 0.5557, 0.8331], ["O", 0.6005, 0.3984, 0.6039], ["Ba", 0.607, 0.2827, 0.8743], ["O", 0.93, 0.676, 0.6119], ["O", 0.1077, 0.7711, 0.8269], ["O", 0.0253, 0.4906, 0.9637], ["Ba", 0.1932, 0.2686, 0.8274], ["O", 0.3864, 0.0563, 0.7375], ["O", 0.2126, 0.7524, 0.6606], ["Ba", 0.9126, 0.6485, 0.5672], ["O", 0.0829, 0.4002, 0.6148], ["O", 0.1419, 0.2784, 0.6777], ["O", 0.0127, 0.0173, 0.9655], ["O", 0.1456, 0.1143, 0.7907], ["O", 0.3801, 0.1922, 0.5547], ["O", 0.0274, 0.5117, 0.5544], ["Ba", 0.4559, 0.4022, 0.9462], ["O", 0.4741, 0.0415, 0.7946], ["Ba", 0.3016, 0.5275, 0.579], ["Ba", 0.1905, 0.8486, 0.6196], ["Ba", 0.8549, 0.8415, 0.7424], ["O", 0.6963, 0.3428, 0.5537], ["O", 0.5332, 0.2264, 0.6935], ["O", 0.0722, 0.7064, 0.9107], ["Ba", 0.5202, 0.4601, 0.7036], ["O", 0.7859, 0.8013, 0.8488], ["Ba", 0.9566, 0.5488, 0.8096], ["Ba", 0.9773, 0.6816, 0.6806], ["O", 0.3903, 0.1965, 0.9206], ["Ba", 0.683, 0.8429, 0.5734], ["Ba", 0.8508, 0.0249, 0.8693], ["O", 0.4065, 0.7446, 0.5522], ["Ba", 0.9055, 0.2663, 0.5743], ["Mg", 0.716, 0.3422, 0.678], ["Ba", 0.7267, 0.1411, 0.8167], ["Ba", 0.2929, 0.5762, 0.6471], ["O", 0.6062, 0.9236, 0.7009], ["O", 0.7969, 0.9969, 0.7859], ["O", 0.4863, 0.6825, 0.6156], ["O", 0.7358, 0.2048, 0.7392], ["O", 0.4989, 0.7091, 0.9757], ["Ba", 0.4661, 0.2151, 0.6342], ["Ba", 0.0078, 0.2132, 0.765], ["Mg", 0.6335, 0.55, 0.7653], ["O", 0.9713, 0.2676, 0.8434], ["Ba", 0.1354, 0.0738, 0.5751], ["O", 0.9103, 0.9003, 0.5495], ["O", 0.9027, 0.4379, 0.6957], ["Ba", 0.1486, 0.9584, 0.9328], ["Ba", 0.014, 0.2522, 0.9409], ["O", 0.4893, 0.4791, 0.7911], ["Ba", 0.4589, 0.0075, 0.5667], ["O", 0.1036, 0.0535, 0.8548], ["O", 0.5826, 0.0751, 0.8535], ["O", 0.5938, 0.6653, 0.7391], ["Ba", 0.3364, 0.9917, 0.8329], ["Ba", 0.19, 0.1345, 0.7093], ["Ba", 0.042, 0.1726, 0.6358], ["O", 0.7663, 0.1015, 0.9654], ["Ba", 0.8754, 0.4741, 0.7432], ["O", 0.132, 0.289, 0.5551], ["Ba", 0.682, 0.6219, 0.6268], ["O", 0.7847, 0.3053, 0.9109], ["O", 0.4212, 0.3427, 0.8559], ["O", 0.242, 0.3497, 0.968], ["O", 0.8154, 0.0215, 0.6066], ["Ba", 0.8708, 0.4272, 0.6268], ["Ba", 0.3908, 0.9337, 0.6951], ["Ba", 0.3396, 0.5519, 0.7659], ["O", 0.2351, 0.8511, 0.9653], ["O", 0.4113, 0.6005, 0.6885], ["O", 0.8299, 0.6502, 0.7787], ["Ba", 0.3948, 0.2179, 0.7744], ["O", 0.9636, 0.0788, 0.7257], ["O", 0.0435, 0.7994, 0.7222], ["O", 0.7239, 0.2161, 0.6529], ["O", 0.9489, 0.016, 0.9116], ["O", 0.1728, 0.865, 0.5551], ["O", 0.6262, 0.3272, 0.9652], ["O", 0.6094, 0.3942, 0.7442], ["Ba", 0.207, 0.8252, 0.7561], ["O", 0.171, 0.4286, 0.9081], ["O", 0.0724, 0.4849, 0.7714], ["O", 0.2665, 0.3475, 0.7364], ["Ba", 0.2376, 0.2446, 0.8885], ["Mg", 0.5061, 0.7372, 0.7144], ["Ba", 0.9886, 0.4331, 0.8776], ["Ba", 0.588, 0.9697, 0.7589], ["Ba", 0.619, 0.9608, 0.6356], ["Ba", 0.9316, 0.8924, 0.808], ["O", 0.5359, 0.526, 0.5551], ["Ba", 0.1688, 0.465, 0.7068], ["Ba", 0.8613, 0.5292, 0.9376], ["O", 0.3572, 0.745, 0.7345], ["O", 0.7961, 0.6797, 0.9651], ["Mg", 0.5481, 0.3663, 0.5691], ["O", 0.7252, 0.0581, 0.5468], ["O", 0.8068, 0.4924, 0.8507], ["O", 0.2031, 0.0843, 0.6217], ["Ba", 0.8249, 0.1484, 0.6982], ["Ba", 0.5918, 0.1351, 0.9369], ["O", 0.7135, 0.5056, 0.6641], ["Ba", 0.9864, 0.7791, 0.8673], ["Ba", 0.7816, 0.8834, 0.9449], ["O", 0.4603, 0.0116, 0.6111], ["Mg", 0.57, 0.2172, 0.7285]]}, "structure_after_r2scan": {"lattice_angstrom": [[9.567, 5.524, 0.0], [-9.567, 5.524, 0.0], [0.0, 0.0, 54.102]], "sites_fractional": [["Ga", 0.0086, 0.5021, 0.5208], ["Ga", 0.169, 0.8339, 0.5213], ["Ga", 0.9861, 0.9849, 0.5171], ["Ga", 0.1543, 0.3187, 0.5214], ["Ga", 0.3429, 0.6777, 0.5207], ["Ga", 0.3409, 0.168, 0.5207], ["Ga", 0.4996, 0.5037, 0.5212], ["Ga", 0.6892, 0.853, 0.5185], ["Ga", 0.5253, 0.0022, 0.5155], ["Ga", 0.6701, 0.3399, 0.5202], ["Ga", 0.8339, 0.6778, 0.5125], ["Ga", 0.8196, 0.1573, 0.5156], ["N", 0.1722, 0.6704, 0.5078], ["N", 0.3454, 0.9993, 0.5091], ["N", 0.1649, 0.1562, 0.5086], ["N", 0.3262, 0.4961, 0.5096], ["N", 0.5101, 0.8308, 0.5053], ["N", 0.5022, 0.3385, 0.5076], ["N", 0.6629, 0.6701, 0.5064], ["N", 0.8419, 0.0097, 0.5031], ["N", 0.6692, 0.1803, 0.5043], ["N", 0.8392, 0.508, 0.5079], ["N", 0.0086, 0.8341, 0.5049], ["N", 0.9937, 0.3287, 0.5077], ["Ga", 0.1677, 0.6676, 0.4718], ["Ga", 0.3343, 0.9999, 0.4719], ["Ga", 0.1668, 0.1658, 0.4718], ["Ga", 0.332, 0.4993, 0.4725], ["Ga", 0.5003, 0.8316, 0.4701], ["Ga", 0.5004, 0.3342, 0.4717], ["Ga", 0.6634, 0.6665, 0.4703], ["Ga", 0.8338, 0.0005, 0.4686], ["Ga", 0.6668, 0.1689, 0.4693], ["Ga", 0.8343, 0.4991, 0.4711], ["Ga", 0.003, 0.8346, 0.4695], ["Ga", 0.9999, 0.3332, 0.4713], ["N", 0.0, 0.5, 0.4588], ["N", 0.1667, 0.8333, 0.4588], ["N", 0.0, 0.0, 0.4588], ["N", 0.1667, 0.3333, 0.4588], ["N", 0.3333, 0.6667, 0.4588], ["N", 0.3333, 0.1667, 0.4588], ["N", 0.5, 0.5, 0.4588], ["N", 0.6667, 0.8333, 0.4588], ["N", 0.5, 0.0, 0.4588], ["N", 0.6667, 0.3333, 0.4588], ["N", 0.8333, 0.6667, 0.4588], ["N", 0.8333, 0.1667, 0.4588], ["Ga", 0.0, 0.5, 0.4226], ["Ga", 0.1667, 0.8333, 0.4226], ["Ga", 0.0, 0.0, 0.4226], ["Ga", 0.1667, 0.3333, 0.4226], ["Ga", 0.3333, 0.6667, 0.4226], ["Ga", 0.3333, 0.1667, 0.4226], ["Ga", 0.5, 0.5, 0.4226], ["Ga", 0.6667, 0.8333, 0.4226], ["Ga", 0.5, 0.0, 0.4226], ["Ga", 0.6667, 0.3333, 0.4226], ["Ga", 0.8333, 0.6667, 0.4226], ["Ga", 0.8333, 0.1667, 0.4226], ["N", 0.1667, 0.6667, 0.4108], ["N", 0.3333, 1.0, 0.4108], ["N", 0.1667, 0.1667, 0.4108], ["N", 0.3333, 0.5, 0.4108], ["N", 0.5, 0.8333, 0.4108], ["N", 0.5, 0.3333, 0.4108], ["N", 0.6667, 0.6667, 0.4108], ["N", 0.8333, 1.0, 0.4108], ["N", 0.6667, 0.1667, 0.4108], ["N", 0.8333, 0.5, 0.4108], ["N", 0.0, 0.8333, 0.4108], ["N", 1.0, 0.3333, 0.4108], ["Ga", 0.1667, 0.6667, 0.3746], ["Ga", 0.3333, 1.0, 0.3746], ["Ga", 0.1667, 0.1667, 0.3746], ["Ga", 0.3333, 0.5, 0.3746], ["Ga", 0.5, 0.8333, 0.3746], ["Ga", 0.5, 0.3333, 0.3746], ["Ga", 0.6667, 0.6667, 0.3746], ["Ga", 0.8333, 1.0, 0.3746], ["Ga", 0.6667, 0.1667, 0.3746], ["Ga", 0.8333, 0.5, 0.3746], ["Ga", 0.0, 0.8333, 0.3746], ["Ga", 1.0, 0.3333, 0.3746], ["N", 0.0, 0.5, 0.3628], ["N", 0.1667, 0.8333, 0.3628], ["N", 0.0, 0.0, 0.3628], ["N", 0.1667, 0.3333, 0.3628], ["N", 0.3333, 0.6667, 0.3628], ["N", 0.3333, 0.1667, 0.3628], ["N", 0.5, 0.5, 0.3628], ["N", 0.6667, 0.8333, 0.3628], ["N", 0.5, 0.0, 0.3628], ["N", 0.6667, 0.3333, 0.3628], ["N", 0.8333, 0.6667, 0.3628], ["N", 0.8333, 0.1667, 0.3628], ["Ga", 0.0, 0.5, 0.3266], ["Ga", 0.1667, 0.8333, 0.3266], ["Ga", 0.0, 0.0, 0.3266], ["Ga", 0.1667, 0.3333, 0.3266], ["Ga", 0.3333, 0.6667, 0.3266], ["Ga", 0.3333, 0.1667, 0.3266], ["Ga", 0.5, 0.5, 0.3266], ["Ga", 0.6667, 0.8333, 0.3266], ["Ga", 0.5, 0.0, 0.3266], ["Ga", 0.6667, 0.3333, 0.3266], ["Ga", 0.8333, 0.6667, 0.3266], ["Ga", 0.8333, 0.1667, 0.3266], ["N", 0.1667, 0.6667, 0.3148], ["N", 0.3333, 1.0, 0.3148], ["N", 0.1667, 0.1667, 0.3148], ["N", 0.3333, 0.5, 0.3148], ["N", 0.5, 0.8333, 0.3148], ["N", 0.5, 0.3333, 0.3148], ["N", 0.6667, 0.6667, 0.3148], ["N", 0.8333, 1.0, 0.3148], ["N", 0.6667, 0.1667, 0.3148], ["N", 0.8333, 0.5, 0.3148], ["N", 0.0, 0.8333, 0.3148], ["N", 1.0, 0.3333, 0.3148], ["H", 0.3333, 1.0, 0.2959], ["H", 0.1667, 0.1667, 0.2959], ["H", 0.3333, 0.5, 0.2959], ["H", 0.5, 0.8333, 0.2959], ["H", 0.6667, 0.6667, 0.2959], ["H", 0.6667, 0.1667, 0.2959], ["H", 0.8333, 0.5, 0.2959], ["H", 0.0, 0.8333, 0.2959], ["H", 1.0, 0.3333, 0.2959], ["Ga", 0.0033, 0.4941, 0.997], ["Ga", 0.1764, 0.8316, 0.9969], ["Ga", 0.9994, 0.9954, 0.9986], ["Ga", 0.1705, 0.331, 0.9991], ["Ga", 0.345, 0.6663, 0.001], ["Ga", 0.3309, 0.1724, 0.006], ["Ga", 0.4965, 0.5199, 0.002], ["Ga", 0.6506, 0.818, 0.0022], ["Ga", 0.4997, 0.0052, 0.0056], ["Ga", 0.6627, 0.3381, 0.9974], ["Ga", 0.8341, 0.6687, 0.9977], ["Ga", 0.8192, 0.1505, 0.9976], ["N", 0.1719, 0.6632, 0.0104], ["N", 0.3333, 0.0053, 0.0125], ["N", 0.1611, 0.1624, 0.0129], ["N", 0.3254, 0.4968, 0.0143], ["N", 0.4977, 0.8399, 0.0137], ["N", 0.4978, 0.3442, 0.0109], ["N", 0.6715, 0.666, 0.0138], ["N", 0.8254, 0.9878, 0.0111], ["N", 0.6656, 0.1732, 0.0117], ["N", 0.8355, 0.4994, 0.0097], ["N", 0.0074, 0.8308, 0.0103], ["N", 0.9941, 0.3208, 0.0096], ["Ga", 0.1665, 0.6655, 0.0468], ["Ga", 0.3313, 0.9987, 0.0491], ["Ga", 0.1637, 0.1662, 0.0487], ["Ga", 0.3316, 0.499, 0.0492], ["Ga", 0.4996, 0.8329, 0.0496], ["Ga", 0.5021, 0.3367, 0.0481], ["Ga", 0.6688, 0.6667, 0.049], ["Ga", 0.833, 0.9989, 0.0473], ["Ga", 0.6691, 0.1698, 0.048], ["Ga", 0.8346, 0.5009, 0.0463], ["Ga", 0.0008, 0.8326, 0.0466], ["Ga", 0.9992, 0.3319, 0.0464], ["N", 0.0, 0.5, 0.0598], ["N", 0.1667, 0.8333, 0.0598], ["N", 0.0, 0.0, 0.0598], ["N", 0.1667, 0.3333, 0.0598], ["N", 0.3333, 0.6667, 0.0598], ["N", 0.3333, 0.1667, 0.0598], ["N", 0.5, 0.5, 0.0598], ["N", 0.6667, 0.8333, 0.0598], ["N", 0.5, 0.0, 0.0598], ["N", 0.6667, 0.3333, 0.0598], ["N", 0.8333, 0.6667, 0.0598], ["N", 0.8333, 0.1667, 0.0598], ["Ga", 0.0, 0.5, 0.096], ["Ga", 0.1667, 0.8333, 0.096], ["Ga", 0.0, 0.0, 0.096], ["Ga", 0.1667, 0.3333, 0.096], ["Ga", 0.3333, 0.6667, 0.096], ["Ga", 0.3333, 0.1667, 0.096], ["Ga", 0.5, 0.5, 0.096], ["Ga", 0.6667, 0.8333, 0.096], ["Ga", 0.5, 0.0, 0.096], ["Ga", 0.6667, 0.3333, 0.096], ["Ga", 0.8333, 0.6667, 0.096], ["Ga", 0.8333, 0.1667, 0.096], ["N", 0.1667, 0.6667, 0.1078], ["N", 0.3333, 1.0, 0.1078], ["N", 0.1667, 0.1667, 0.1078], ["N", 0.3333, 0.5, 0.1078], ["N", 0.5, 0.8333, 0.1078], ["N", 0.5, 0.3333, 0.1078], ["N", 0.6667, 0.6667, 0.1078], ["N", 0.8333, 1.0, 0.1078], ["N", 0.6667, 0.1667, 0.1078], ["N", 0.8333, 0.5, 0.1078], ["N", 0.0, 0.8333, 0.1078], ["N", 1.0, 0.3333, 0.1078], ["Ga", 0.1667, 0.6667, 0.144], ["Ga", 0.3333, 1.0, 0.144], ["Ga", 0.1667, 0.1667, 0.144], ["Ga", 0.3333, 0.5, 0.144], ["Ga", 0.5, 0.8333, 0.144], ["Ga", 0.5, 0.3333, 0.144], ["Ga", 0.6667, 0.6667, 0.144], ["Ga", 0.8333, 1.0, 0.144], ["Ga", 0.6667, 0.1667, 0.144], ["Ga", 0.8333, 0.5, 0.144], ["Ga", 0.0, 0.8333, 0.144], ["Ga", 1.0, 0.3333, 0.144], ["N", 0.0, 0.5, 0.1558], ["N", 0.1667, 0.8333, 0.1558], ["N", 0.0, 0.0, 0.1558], ["N", 0.1667, 0.3333, 0.1558], ["N", 0.3333, 0.6667, 0.1558], ["N", 0.3333, 0.1667, 0.1558], ["N", 0.5, 0.5, 0.1558], ["N", 0.6667, 0.8333, 0.1558], ["N", 0.5, 0.0, 0.1558], ["N", 0.6667, 0.3333, 0.1558], ["N", 0.8333, 0.6667, 0.1558], ["N", 0.8333, 0.1667, 0.1558], ["Ga", 0.0, 0.5, 0.192], ["Ga", 0.1667, 0.8333, 0.192], ["Ga", 0.0, 0.0, 0.192], ["Ga", 0.1667, 0.3333, 0.192], ["Ga", 0.3333, 0.6667, 0.192], ["Ga", 0.3333, 0.1667, 0.192], ["Ga", 0.5, 0.5, 0.192], ["Ga", 0.6667, 0.8333, 0.192], ["Ga", 0.5, 0.0, 0.192], ["Ga", 0.6667, 0.3333, 0.192], ["Ga", 0.8333, 0.6667, 0.192], ["Ga", 0.8333, 0.1667, 0.192], ["N", 0.1667, 0.6667, 0.2039], ["N", 0.3333, 1.0, 0.2039], ["N", 0.1667, 0.1667, 0.2039], ["N", 0.3333, 0.5, 0.2039], ["N", 0.5, 0.8333, 0.2039], ["N", 0.5, 0.3333, 0.2039], ["N", 0.6667, 0.6667, 0.2039], ["N", 0.8333, 1.0, 0.2039], ["N", 0.6667, 0.1667, 0.2039], ["N", 0.8333, 0.5, 0.2039], ["N", 0.0, 0.8333, 0.2039], ["N", 1.0, 0.3333, 0.2039], ["H", 0.3333, 1.0, 0.2227], ["H", 0.1667, 0.1667, 0.2227], ["H", 0.3333, 0.5, 0.2227], ["H", 0.5, 0.8333, 0.2227], ["H", 0.6667, 0.6667, 0.2227], ["H", 0.6667, 0.1667, 0.2227], ["H", 0.8333, 0.5, 0.2227], ["H", 0.0, 0.8333, 0.2227], ["H", 1.0, 0.3333, 0.2227], ["Ba", 0.2272, 0.6401, 0.9336], ["Ba", 0.5891, 0.5385, 0.8314], ["O", 0.5374, 0.366, 0.6033], ["Ba", 0.587, 0.273, 0.8759], ["O", 0.9006, 0.6291, 0.6126], ["O", 0.0776, 0.7679, 0.8266], ["O", 0.0217, 0.4887, 0.9637], ["Ba", 0.1696, 0.2633, 0.8258], ["O", 0.3431, 0.0398, 0.7378], ["O", 0.1464, 0.6963, 0.6628], ["Ba", 0.8853, 0.6145, 0.5681], ["O", 0.0763, 0.389, 0.613], ["O", 0.0773, 0.2654, 0.677], ["O", 0.0092, 0.0151, 0.9657], ["O", 0.1037, 0.1067, 0.7894], ["O", 0.3573, 0.1761, 0.5547], ["O", 0.0175, 0.4995, 0.5542], ["Ba", 0.44, 0.3901, 0.9432], ["O", 0.4533, 0.0493, 0.797], ["Ba", 0.2714, 0.5055, 0.5777], ["Ba", 0.1476, 0.823, 0.6233], ["Ba", 0.8206, 0.8267, 0.747], ["O", 0.6829, 0.34, 0.5539], ["O", 0.4886, 0.2071, 0.6926], ["O", 0.0639, 0.6982, 0.9121], ["Ba", 0.485, 0.4504, 0.704], ["O", 0.7536, 0.7793, 0.8512], ["Ba", 0.9262, 0.5439, 0.8091], ["Ba", 0.9221, 0.6693, 0.6838], ["O", 0.3761, 0.1808, 0.9196], ["Ba", 0.6375, 0.8116, 0.5766], ["Ba", 0.8268, 0.0119, 0.8698], ["O", 0.3853, 0.735, 0.553], ["Ba", 0.8742, 0.2523, 0.5758], ["Mg", 0.6714, 0.3279, 0.6777], ["Ba", 0.7001, 0.1392, 0.8186], ["Ba", 0.2934, 0.58, 0.6459], ["O", 0.5675, 0.9059, 0.6922], ["O", 0.7619, 0.9961, 0.788], ["O", 0.4867, 0.6857, 0.6144], ["O", 0.6898, 0.1846, 0.7382], ["O", 0.4975, 0.6704, 0.9785], ["Ba", 0.4379, 0.19, 0.6349], ["Ba", 0.9695, 0.2046, 0.764], ["Mg", 0.5876, 0.5325, 0.7663], ["O", 0.9502, 0.254, 0.845], ["Ba", 0.1092, 0.0576, 0.5742], ["O", 0.8494, 0.8654, 0.5425], ["O", 0.8594, 0.4232, 0.6942], ["Ba", 0.1398, 0.9453, 0.9332], ["Ba", 0.0044, 0.2455, 0.9406], ["O", 0.438, 0.4618, 0.7914], ["Ba", 0.4095, 0.9744, 0.5701], ["O", 0.0715, 0.0379, 0.8533], ["O", 0.5586, 0.0638, 0.8563], ["O", 0.5628, 0.6588, 0.7388], ["Ba", 0.3102, 0.9904, 0.8349], ["Ba", 0.1501, 0.1384, 0.7089], ["Ba", 0.0179, 0.1589, 0.6345], ["O", 0.7524, 0.0875, 0.9664], ["Ba", 0.8311, 0.4598, 0.7432], ["O", 0.1057, 0.27, 0.5539], ["Ba", 0.6544, 0.585, 0.626], ["O", 0.7778, 0.2906, 0.9121], ["O", 0.3952, 0.3089, 0.8537], ["O", 0.2387, 0.3443, 0.9681], ["O", 0.7969, 0.0279, 0.6038], ["Ba", 0.9115, 0.4356, 0.6391], ["Ba", 0.3504, 0.9181, 0.6951], ["Ba", 0.301, 0.543, 0.7639], ["O", 0.2516, 0.8563, 0.9662], ["O", 0.3775, 0.5869, 0.688], ["O", 0.7738, 0.6263, 0.7836], ["Ba", 0.3569, 0.2, 0.7752], ["O", 0.9192, 0.0536, 0.7262], ["O", 0.9771, 0.7402, 0.7272], ["O", 0.692, 0.215, 0.6511], ["O", 0.9423, 0.0073, 0.9117], ["O", 0.1428, 0.8519, 0.5545], ["O", 0.6168, 0.3213, 0.9648], ["O", 0.5637, 0.3765, 0.7449], ["Ba", 0.1699, 0.8044, 0.7568], ["O", 0.1657, 0.4184, 0.9087], ["O", 0.0408, 0.4909, 0.7702], ["O", 0.2163, 0.3433, 0.7345], ["Ba", 0.2105, 0.2192, 0.8867], ["Mg", 0.4812, 0.7343, 0.7122], ["Ba", 0.9723, 0.4214, 0.8773], ["Ba", 0.5493, 0.9621, 0.7611], ["Ba", 0.606, 0.9578, 0.6377], ["Ba", 0.9033, 0.8909, 0.8104], ["O", 0.5219, 0.5184, 0.5548], ["Ba", 0.1304, 0.4753, 0.7045], ["Ba", 0.8503, 0.5178, 0.9372], ["O", 0.3341, 0.7462, 0.7326], ["O", 0.8025, 0.679, 0.9651], ["Mg", 0.5207, 0.3499, 0.5681], ["O", 0.676, 0.0213, 0.541], ["O", 0.7924, 0.4814, 0.8527], ["O", 0.1666, 0.0589, 0.6203], ["Ba", 0.7895, 0.136, 0.6983], ["Ba", 0.5799, 0.1232, 0.937], ["O", 0.6674, 0.4958, 0.667], ["Ba", 0.9571, 0.76, 0.8676], ["Ba", 0.7797, 0.8761, 0.945], ["O", 0.4125, 0.9652, 0.6151], ["Mg", 0.525, 0.2005, 0.728]]}, "definitions": "The barrier for holes is the channel's valence edge less the insulator's, and that for electrons is the insulator's conduction edge less the channel's. By our own rule, the glass's valence edge passes over one filled level for every 20 anions, which in oxides usually puts it 0.2 to 0.7 eV under the highest, and with nitrogen can put it further. Its conduction edge passes over up to as many empty levels that are spread over fewer than ten atoms.", "notes_on_the_results": {"known_limit": "Against 12 measured cases on GaN and SiC, ten of this method's conduction edges were within about 0.8 eV, as often high as low. MgO's was about 3 eV too low, and that of an oxide of Al and Ti 1.5 eV too high. So a change in the barrier for electrons between insulators was no better than predicting none. "}, "run_times": ["r²SCAN and HSE06 on the channel's crystal (4 atoms): 11 s on 16 vCPUs (Intel Xeon).", "melt, quench and vibrations of the glass with PET-MAD, 6 runs (92 atoms): 1,745 to 1,849 s each on 4 vCPUs (AMD EPYC).", "r²SCAN relaxation of the glass in the DFT code, 6 runs (92 atoms): 129 to 1,121 s each on 16 vCPUs (AMD EPYC, Intel Xeon).", "levels of the glass in the DFT code, once with HSE06 and twice with dielectric-dependent PBE0, 6 runs (92 atoms): 291 to 591 s each on 16 vCPUs (AMD EPYC, Intel Xeon).", "melt and quench of the insulator on the channel with PET-MAD, 10 runs (275 atoms): 968 to 1,641 s each on 16 vCPUs (AMD EPYC).", "r²SCAN relaxation of the stack in the DFT code, 10 runs (365 atoms): 749 to 1,557 s each on 16 vCPUs (AMD EPYC, Intel Xeon)."]}